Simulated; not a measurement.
{"formula": "Al(OH)3", "space_group": "P2_12_12_1", "property": "orbital make-up of the electronic states", "method": {"name": "r²SCAN, with Löwdin's projections of the states", "program": "our DFT code", "known_error": "In our tests on 61 crystals, our DFT code and VASP agreed within 0.05 eV on a centre and 1 point on a share nine times in ten, but another choice of orbitals often changes a share by 10 to 60% of itself, and typically moves a centre by 0.1 eV, or by 0.3 for an early metal's d and 0.7 for a metal's p."}, "notes": ["Our DFT code projects the states on free atoms' orbitals, made orthogonal by Löwdin's method, and our own script averages over energy, so counts and shares are approximate.", "A shell's centre is the mean energy of the middle 80% of its filled states, over all its element's atoms, and its marks are the means around their 10% and 90% points. Its count includes its share of the bonds, so a formally empty shell has one too.", "What a shell has below the lowest energy that is counted, as in the 2s bands of N, O and F, is left out, so its count can be short.", "Energies are from the valence-band top, and states are counted down to −12 eV. A shell may have gaps between its marks, so its centre is a mean and needn't be a level. Weight in a distant band can pull a mark far out, and the centre too.", "The shares of the highest filled and the lowest empty state are means over any states that are degenerate with them. Those within 0.3 eV can differ, since a flatter band nearby can outweigh that state.", "The remaining notes are on the crystal's structure and ground state.", "The gap in r²SCAN is typically 20 to 30% too narrow, by our tests."], "caution": "Some of these results are doubtful; see the notes after them.", "structure": {"cell": {"a": 5.055, "b": 5.12, "c": 7.238}, "sites": [["Al", "4a", 0.2477, -0.0002, 0.4995], ["O", "4a", 0.07, 0.3163, 0.4373], ["O", "4a", 0.0826, 0.3194, 0.0569], ["O", "4a", 0.1352, 0.0357, 0.75], ["H", "4a", 0.0362, 0.1987, 0.7531], ["H", "4a", 0.0779, 0.3294, 0.3017], ["H", "4a", 0.2112, 0.4556, 0.0222]], "relaxed_in": "r²SCAN", "starting_structure": "a calculated one from the Materials Project"}, "values": {"filled_shells": {"Al 3p": {"electrons_per_atom": 0.7, "centre_eV": -3.78, "lower_mark_eV": -6.2, "upper_mark_eV": -1.8}, "O 2p": {"electrons_per_atom": 5.1, "centre_eV": -2.73, "lower_mark_eV": -6.0, "upper_mark_eV": -0.3}, "H 1s": {"electrons_per_atom": 0.3, "centre_eV": -5.33, "lower_mark_eV": -6.6, "upper_mark_eV": -3.2}}, "shares_within_0.3_eV_of_the_valence_band_top_percent": {"O 2p": 98, "the rest": 1}, "shares_within_0.3_eV_of_the_conduction_band_bottom_percent": {"H 1s": 36, "O 2p": 4, "Al 3p": 2, "the rest": 58}, "shares_of_the_highest_filled_state_percent": {"O 2p": 99, "the rest": 1}, "shares_of_the_lowest_empty_state_percent": {"H 1s": 37, "O 2p": 2, "the rest": 61}}, "ground_state": {"method": "r²SCAN", "program": "our DFT code", "energy_above_hull_meV_per_atom": 0, "magnetic_order": "none"}, "notes_on_the_results": {"notes": ["The rest of the states lies in shells that aren't named, such as most elements' outer s, or in no orbital, as between the atoms. At the conduction-band bottom it is so large that the named shells are a poor description."]}, "run_times": {"this_property": ["Our DFT code, r²SCAN single point with density of states (28 atoms, 100 k-points, 968-point k-mesh for the density of states): 25 s on 16 vCPUs (AMD EPYC)."]}}